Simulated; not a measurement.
{"formula": "Cu2ZnSnSe4", "space_group": "I-42m", "property": "relaxed structure and ground state", "method": {"name": "rVV10", "program": "VASP 6.6.1", "in_general": "The crystal is relaxed with density functional theory in VASP, a plane-wave PAW code, using rVV10, a nonlocal van der Waals functional, with spin. DFT starts from a learned potential's guess (PET-MAD or PET-OMat) where that lies near the starting structure, and from the starting structure too where the guess goes far. A few collinear magnetic orders are tried wherever a moment survives, and the relaxation keeps the starting symmetry unless such an order lowers it. All this is at 0 K, for perfectly ordered crystals, without zero-point energy, spin–orbit coupling or a Hubbard U. VASP gives the energies, forces and stresses, and our own optimiser moves the atoms and the cell, with the stress corrected for the finite cutoff."}, "values": {"volume_Å3_per_atom": 24.4, "density_g_per_cm3": 5.33, "formation_energy_eV_per_atom": -0.359, "band_gap_eV": 0.0, "magnetic_order": "none"}, "structure": {"cell": {"a": 5.8, "c": 11.605}, "sites": [["Cu", "4d", 0, 0.5, 0.25], ["Zn", "2a", 0, 0, 0], ["Sn", "2b", 0, 0, 0.5], ["Se", "8i", 0.2398, 0.2398, 0.1354]], "relaxed_in": "rVV10", "starting_structure": "a calculated one from the Materials Project", "before_relaxation": {"space_group": "I-42m", "cell": {"a": 5.758, "c": 11.521}, "sites": [["Cu", "4d", 0, 0.5, 0.25], ["Zn", "2a", 0, 0, 0], ["Sn", "2b", 0, 0, 0.5], ["Se", "8i", 0.2409, 0.2409, 0.1352]]}}, "notes_on_the_results": {"notes": ["Relaxed Cu₂ZnSnSe₄: space group I-42m, 8 atoms in the primitive cell, 24.40 Å³ per atom, 5.33 g/cm³", "Neighbours: Cu has 4 Se at 2.45 Å [CuSe₄ tetrahedron, angles 107 to 114°]. Zn has 4 Se at 2.52 Å [ZnSe₄ tetrahedron, angles 103 to 113°]. Sn has 4 Se at 2.65 Å [SnSe₄ tetrahedron]. Se has 2 Cu at 2.45 Å, 1 Zn at 2.52 Å and 1 Sn at 2.65 Å.", "Formation energy: −0.359 eV per atom, from fcc Cu (space group Fm-3m), hcp Zn (space group P6_3/mmc), grey Sn (space group Fd-3m) and trigonal Se (space group P3_121).", "Magnetism: no moments. No lower state came from starting with parallel spins.", "Band gap (rVV10): none, as the valence and conduction bands overlap, by at least 0.19 eV. The density of states at the Fermi level, averaged over about 0.1 eV, is 0.08 per eV per atom."], "on_the_method": {"caveats": ["This is the stannite ordering. Neutron studies find the kesterite ordering, with Cu and Zn partly mixed."]}}, "run_times": {"this_calculation": ["VASP, rVV10 single point, 4 runs (8 atoms): from 52 s (147 k-points, light settings) to 74 s (32 k-points, spin-polarised, light settings) on 16 vCPUs, summing to 4.5 min.", "The learned potential PET-OMat, finite-difference Hessian to precondition DFT's relaxation (8 atoms): 13 s on 4 vCPUs (AMD EPYC).", "VASP, rVV10 relaxation (8 atoms, 5×5×5 k-mesh, 3 steps): 2.2 min on 16 vCPUs (AMD EPYC).", "VASP, rVV10 single point with band energies (8 atoms, 245 k-points, bands at 277 k-points): 4.7 min on 16 vCPUs (AMD EPYC).", "Together these used 3.0 vCPU-hours."]}}